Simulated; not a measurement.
{"material": "amorphous SiO₂/largely crystalline HfO₂ with an oxide layer of 50% Al and 50% Ba", "family": "dipole layers between amorphous silica and largely crystalline hafnia", "design": {"dopant": "Ba", "codopant": "Al", "share": 50}, "added_cations_1e14_per_cm2": {"Al": 3.63, "Ba": 3.63}, "method": "Learned potentials made this structure. NEP89 quenched the two films, and PET-MAD relaxed them, and then, with every mass set to 25 u, melted the middle of the stack at 5000 K, held it at 3200 K for 4.5 ps, cooled it to 1400 K in 9 ps and then to 100 K, and relaxed it. r²SCAN at 500 eV (PAW, Γ point, dipole correction) then relaxed it for up to 12 steps, towards 0.12 eV/Å. Atoms tagged 0 stayed where the potentials put them, and those tagged 2 moved as one body. The undoped stacks' and crystalline oxides' values were calculated beforehand in the DFT code, with the same PAW files. A threshold shift is the vacuum step of a blank, which is the same stack with a layer of HfO₂, less this stack's.", "check_against_measurements": "This method missed its check: for six elements, differences between mean shifts were 0.32 V off, where 0.25 was allowed and predicting no change gives 0.44. That supports a large change's direction, and not its size. The other quantities are unchecked. Measured with Al alone, in other stacks: +40 mV for each 10¹⁴/cm² (Suarez-Segovia et al., IEEE Electron Device Letters), and +0.12 V for 0.56 nm of its oxide (Zheng et al., IEEE Transactions on Electron Devices, 2022). No measured shift was compared for Ba.", "limits": "There is no silicon channel, gate metal or fixed charge, and the layer was put at the interface by hand. The potentials have no explicit long-range electrostatics. PET-MAD's energies favour large dipoles more than r²SCAN's do, so it probably exaggerates differences between layers. The slab's free faces can set its gap. The melt's height is fixed by an assumed volume for each oxide, which the added thickness mostly repeats.", "note": "This is one small glass. Its step scatters from glass to glass by 0.6 to 1.2 V, depending on the layer, so only the mean of many is a prediction. A state's shares are as the DFT code divides it among the atoms, and another division would give other shares.", "zero_of_the_shifts": "The blank only adds HfO₂ to HfO₂, which should shift nothing, yet its vacuum step lies 0.26 ± 0.05 V from that of the stack with no layer, for an unknown cause. So the zero of these shifts is unsure by about that much, and those from the blank were mostly more negative than the measured ones.", "threshold_shift_of_all_cells_V": {"mean": -0.695, "standard_error": 0.081, "cells": 128, "mean_from_the_stack_with_no_layer": -0.43}, "r2SCAN": {"vacuum_step_hafnia_less_silica_eV": -1.14, "slab_gap_eV": 4.113, "highest_filled_state_shares": {"O": 0.92, "Si": 0.04, "Hf": 0.0, "Al": 0.0, "Ba": 0.04}, "lowest_empty_state_shares": {"O": 0.39, "Si": 0.0, "Hf": 0.61, "Al": 0.0, "Ba": 0.0}, "threshold_shift_V": -0.562, "largest_force_left_eV_per_angstrom": 0.1, "dopants": {"Al": {"effective_coordination_number": 3.92, "oxygen_bond_angstrom": 1.765, "share_of_its_oxygens_on_Si": 0.23, "share_of_its_oxygens_on_Hf": 0.54}, "Ba": {"effective_coordination_number": 5.1, "oxygen_bond_angstrom": 2.712, "share_of_its_oxygens_on_Si": 0.33, "share_of_its_oxygens_on_Hf": 0.5}}, "Si_O_Si_bridges": 45, "oxygens_on_one_Si": 6, "O_O_bonds": 0}, "structure_from_the_learned_potentials": {"cell_angstrom": [10.5, 10.5, 29.0], "elements": "O O O O O Si Si Si Si O Si Si O O O O O O O O Si Si O O Si Si O O O O Si O O Si Si O O Si O O Si Si Si Si O Si O O O O O O Si Si O O O Si O O O O O Si O O O O O Si O O Hf O Hf Hf Hf Hf O O O O O O O O O O O Hf O O O O O O O O O O O O O O Hf Hf Hf O O O O O Hf Hf Hf O O O O O Hf Hf Hf Hf Hf Hf O Hf O Hf Hf O O O O O Hf Hf O O Hf O O O O O Al O Ba O O Al O Ba O O Ba Ba Al O O Al", "tags": "011010011110010011100101011000111100001111111011100001110000000000111001221111211121211221222121121212211212212121211212122122221122111121222112111111111111111111", "positions_angstrom": [[1.5, 6.109, 8.619], [10.24, 1.216, 11.94], [8.987, 9.286, 11.834], [9.453, 1.032, 5.292], [9.07, 6.55, 11.98], [4.208, 8.184, 6.298], [9.647, 2.476, 6.087], [9.047, 5.191, 11.075], [9.963, 7.939, 11.796], [4.36, 8.937, 10.931], [6.955, 3.992, 9.404], [3.072, 6.487, 8.486], [7.533, 4.379, 7.989], [9.317, 3.929, 12.092], [8.498, 3.562, 5.674], [2.8, 2.696, 7.612], [2.375, 1.691, 9.964], [1.216, 3.259, 11.874], [5.661, 7.226, 14.546], [9.347, 2.106, 7.65], [7.524, 4.675, 6.402], [10.381, 2.723, 12.565], [7.769, 8.031, 7.731], [3.494, 3.846, 11.238], [6.704, 9.218, 7.761], [0.089, 6.729, 9.006], [7.562, 4.974, 10.533], [3.265, 4.152, 5.527], [8.193, 6.123, 6.018], [9.105, 8.671, 5.491], [2.589, 2.486, 11.424], [5.932, 3.261, 11.971], [9.145, 0.404, 9.777], [6.55, 1.924, 11.247], [9.963, 10.041, 5.804], [0.976, 9.902, 5.284], [5.645, 8.907, 6.576], [2.952, 1.328, 8.476], [5.473, 0.743, 11.044], [3.08, 1.529, 12.575], [4.066, 7.163, 14.324], [4.183, 7.313, 11.324], [9.035, 0.348, 11.367], [4.979, 4.405, 11.16], [9.879, 5.43, 9.708], [2.338, 2.895, 6.055], [7.713, 1.077, 12.028], [3.429, 6.728, 10.034], [5.191, 5.975, 11.609], [3.351, 7.867, 7.651], [0.69, 3.065, 5.923], [9.98, 10.101, 7.426], [4.397, 5.188, 6.165], [4.961, 10.161, 9.959], [6.011, 9.201, 9.206], [3.489, 5.752, 14.923], [5.934, 4.643, 5.962], [2.359, 10.478, 5.899], [3.961, 5.355, 7.734], [3.424, 9.337, 5.478], [2.252, 0.192, 7.532], [2.692, 1.472, 5.305], [4.458, 0.77, 8.74], [8.807, 7.499, 6.624], [10.143, 7.243, 7.487], [4.354, 6.725, 5.55], [0.075, 7.833, 10.251], [7.235, 2.446, 9.851], [5.381, 4.231, 9.586], [9.003, 0.622, 8.208], [7.481, 0.161, 7.778], [3.53, 7.425, 12.795], [3.944, 5.12, 23.287], [5.094, 3.368, 23.712], [8.071, 8.796, 19.504], [3.327, 4.319, 16.243], [0.508, 6.848, 18.111], [0.295, 10.348, 18.195], [10.344, 3.378, 23.716], [3.384, 8.375, 15.202], [4.006, 6.881, 19.716], [1.534, 3.44, 19.965], [2.652, 3.376, 23.662], [4.09, 3.443, 19.986], [5.414, 5.12, 21.898], [9.332, 3.149, 19.267], [1.443, 6.849, 19.946], [5.413, 8.621, 21.895], [10.34, 10.377, 23.711], [5.426, 10.442, 18.216], [7.898, 10.376, 23.661], [7.94, 8.625, 21.704], [5.415, 1.623, 21.893], [4.263, 1.716, 18.134], [2.649, 10.373, 23.658], [1.759, 8.7, 17.908], [5.124, 3.27, 16.153], [2.693, 1.628, 21.703], [0.82, 7.081, 16.029], [2.691, 8.627, 21.699], [1.486, 1.523, 18.204], [5.091, 10.372, 23.708], [5.089, 6.87, 23.71], [6.839, 1.806, 17.92], [5.45, 3.385, 18.478], [1.279, 10.378, 22.185], [2.894, 1.645, 19.646], [7.942, 5.124, 21.706], [10.34, 6.874, 23.712], [9.844, 1.23, 16.997], [7.897, 6.878, 23.661], [9.645, 5.579, 18.519], [6.532, 3.372, 22.186], [8.081, 1.656, 19.574], [1.282, 3.378, 22.187], [4.083, 10.42, 19.9], [7.311, 6.901, 19.88], [7.944, 1.627, 21.705], [1.502, 10.274, 20.008], [7.901, 3.376, 23.663], [2.934, 5.159, 19.621], [3.942, 8.621, 23.284], [9.192, 8.625, 23.289], [8.091, 4.989, 19.523], [6.528, 6.872, 22.187], [9.195, 5.124, 23.29], [2.648, 6.877, 23.654], [3.947, 1.622, 23.287], [4.201, 4.919, 17.941], [0.451, 3.337, 17.87], [6.53, 10.373, 22.186], [0.163, 8.627, 21.899], [6.917, 4.774, 17.971], [6.806, 3.322, 20.099], [1.736, 5.082, 17.827], [0.762, 9.571, 15.574], [9.196, 1.627, 23.29], [3.072, 8.67, 19.582], [0.165, 1.631, 21.899], [2.693, 5.122, 21.701], [1.277, 6.876, 22.183], [7.006, 9.107, 17.896], [4.249, 8.915, 17.903], [0.163, 5.126, 21.897], [8.714, 7.759, 14.969], [9.319, 0.089, 19.547], [9.369, 2.278, 15.637], [6.765, 10.445, 20.031], [8.105, 5.312, 14.767], [0.37, 8.045, 13.106], [7.699, 2.096, 15.154], [6.301, 1.91, 16.129], [10.299, 2.497, 14.139], [6.982, 9.487, 14.37], [1.907, 3.05, 16.166], [9.664, 3.834, 16.419], [2.641, 0.899, 14.838], [5.703, 6.99, 17.362], [10.381, 8.145, 14.824], [5.526, 0.349, 16.089], [9.734, 8.413, 18.397], [1.983, 8.436, 16.17]]}, "structure_after_r2SCAN": {"cell_angstrom": [10.5, 10.5, 29.0], "elements": "O O O O O Si Si Si Si O Si Si O O O O O O O O Si Si O O Si Si O O O O Si O O Si Si O O Si O O Si Si Si Si O Si O O O O O O Si Si O O O Si O O O O O Si O O O O O Si O O Hf O Hf Hf Hf Hf O O O O O O O O O O O Hf O O O O O O O O O O O O O O Hf Hf Hf O O O O O Hf Hf Hf O O O O O Hf Hf Hf Hf Hf Hf O Hf O Hf Hf O O O O O Hf Hf O O Hf O O O O O Al O Ba O O Al O Ba O O Ba Ba Al O O Al", "tags": "011010011110010011100101011000111100001111111011100001110000000000111001221111211121211221222121121212211212212121211212122122221122111121222112111111111111111111", "positions_angstrom": [[1.5, 6.109, 8.619], [10.242, 1.209, 11.959], [8.875, 9.33, 11.729], [9.453, 1.032, 5.292], [9.102, 6.592, 11.953], [4.208, 8.184, 6.298], [9.647, 2.476, 6.087], [9.054, 5.238, 11.039], [9.912, 8.027, 11.705], [4.314, 8.998, 10.843], [6.939, 4.082, 9.418], [3.072, 6.487, 8.486], [7.533, 4.379, 7.989], [9.355, 3.925, 11.946], [8.498, 3.562, 5.674], [2.8, 2.696, 7.612], [2.357, 1.715, 9.947], [1.281, 3.201, 11.994], [5.544, 7.945, 14.32], [9.347, 2.106, 7.65], [7.524, 4.675, 6.402], [10.354, 2.743, 12.537], [7.769, 8.031, 7.731], [3.435, 3.938, 11.152], [6.704, 9.218, 7.761], [0.092, 6.746, 8.986], [7.546, 5.08, 10.532], [3.265, 4.152, 5.527], [8.193, 6.123, 6.018], [9.105, 8.671, 5.491], [2.639, 2.513, 11.388], [5.862, 3.332, 11.938], [9.141, 0.496, 9.775], [6.531, 2.004, 11.241], [9.963, 10.041, 5.804], [0.976, 9.902, 5.284], [5.645, 8.907, 6.576], [2.952, 1.328, 8.476], [5.546, 0.754, 11.012], [3.295, 1.598, 12.482], [3.947, 7.854, 14.163], [4.134, 7.402, 11.284], [9.005, 0.407, 11.357], [4.924, 4.498, 11.146], [9.871, 5.454, 9.666], [2.338, 2.895, 6.055], [7.729, 1.209, 12.034], [3.433, 6.739, 10.015], [5.116, 6.058, 11.667], [3.351, 7.867, 7.651], [0.69, 3.065, 5.923], [9.98, 10.101, 7.426], [4.397, 5.188, 6.165], [4.99, 10.191, 9.938], [6.034, 9.202, 9.207], [3.421, 6.554, 14.986], [5.934, 4.643, 5.962], [2.359, 10.478, 5.899], [3.961, 5.355, 7.734], [3.424, 9.337, 5.478], [2.252, 0.192, 7.532], [2.692, 1.472, 5.305], [4.458, 0.77, 8.74], [8.807, 7.499, 6.624], [10.143, 7.243, 7.487], [4.354, 6.725, 5.55], [0.033, 7.888, 10.175], [7.198, 2.534, 9.846], [5.375, 4.372, 9.584], [9.003, 0.622, 8.208], [7.481, 0.161, 7.778], [3.361, 7.636, 12.663], [3.746, 5.831, 22.972], [4.896, 4.08, 23.397], [7.825, 9.485, 19.202], [3.144, 4.996, 16.064], [0.338, 7.548, 17.854], [0.007, 10.974, 17.957], [10.146, 4.09, 23.401], [3.233, 9.134, 14.879], [3.841, 7.613, 19.426], [1.347, 4.167, 19.66], [2.454, 4.088, 23.348], [3.902, 4.11, 19.723], [5.216, 5.831, 21.583], [9.133, 3.794, 18.982], [1.274, 7.575, 19.662], [5.215, 9.333, 21.581], [10.142, 11.089, 23.396], [5.182, 11.142, 17.9], [7.7, 11.087, 23.346], [7.742, 9.337, 21.389], [5.217, 2.334, 21.578], [3.957, 2.448, 17.8], [2.451, 11.085, 23.344], [1.531, 9.42, 17.626], [4.925, 3.967, 15.852], [2.495, 2.34, 21.388], [0.777, 7.669, 15.83], [2.493, 9.338, 21.384], [1.075, 2.243, 17.917], [4.893, 11.084, 23.393], [4.89, 7.582, 23.396], [6.585, 2.469, 17.609], [5.264, 4.042, 18.219], [1.081, 11.09, 21.87], [2.601, 2.342, 19.314], [7.744, 5.836, 21.391], [10.142, 7.586, 23.397], [9.277, 1.495, 16.77], [7.699, 7.59, 23.347], [9.565, 6.125, 18.172], [6.334, 4.084, 21.871], [7.898, 2.297, 19.241], [1.084, 4.09, 21.873], [3.867, 11.145, 19.569], [7.152, 7.567, 19.527], [7.746, 2.339, 21.39], [1.318, 10.997, 19.716], [7.703, 4.087, 23.348], [2.806, 5.869, 19.357], [3.743, 9.333, 22.969], [8.994, 9.336, 22.974], [7.94, 5.635, 19.194], [6.33, 7.583, 21.872], [8.997, 5.836, 22.975], [2.449, 7.588, 23.34], [3.749, 2.333, 22.972], [4.084, 5.601, 17.721], [0.278, 4.18, 17.613], [6.332, 11.085, 21.871], [-0.035, 9.338, 21.584], [6.778, 5.419, 17.644], [6.637, 4.008, 19.784], [1.638, 5.826, 17.584], [0.59, 10.115, 15.211], [8.997, 2.339, 22.976], [2.867, 9.387, 19.283], [-0.033, 2.342, 21.585], [2.494, 5.833, 21.386], [1.079, 7.587, 21.868], [6.782, 9.821, 17.562], [4.011, 9.607, 17.572], [-0.035, 5.838, 21.582], [8.634, 8.194, 14.81], [9.109, 0.708, 19.392], [9.089, 2.682, 15.476], [6.533, 11.147, 19.708], [7.795, 5.809, 14.655], [0.359, 8.246, 12.958], [7.452, 2.721, 14.852], [6.041, 2.587, 15.81], [10.192, 2.587, 14.107], [7.001, 10.096, 14.444], [1.653, 3.812, 15.956], [9.415, 4.26, 16.174], [2.511, 1.52, 14.756], [5.502, 7.65, 17.125], [10.287, 8.598, 14.597], [5.23, 1.052, 15.811], [9.494, 9.027, 18.151], [1.852, 9.099, 15.899]]}, "run_times": ["melt and quench of 2 cells with the learned potential PET-MAD, 64 runs (162 atoms): 2,515 to 5,271 s each on 4 vCPUs (AMD EPYC, Intel Xeon).", "r²SCAN relaxation, 128 runs (162 atoms): 84 to 915 s each on 16 vCPUs (AMD EPYC, Intel Xeon).", "HSE06 single point, 4 runs (162 atoms): 379 to 1,149 s each on 16 vCPUs (AMD EPYC, Intel Xeon)."]}